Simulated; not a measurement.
{"material": "amorphous Ta₅₉Al₂₈Bi₁₃ oxide", "nominal_atomic_percent": {"Al": 9.06, "Bi": 4.21, "O": 67.64, "Ta": 19.09}, "how_its_cells_were_made": "The learned potential PET-MAD-S 1.6 cooled 6 melts of about 99 atoms (starting temperature 4100 to 4500 K) at 90 to 98 K/ps, with its pressure corrected to DFT's, to 45% of their starting temperature, and then to 300 K in a few ps. VASP, in r²SCAN+rVV10 without spin, then relaxed each glass's atoms and volume at 0 K. Springs kept the hot anions from pairing. So fast a quench leaves more disorder than a real glass has, and the composition may really crystallise or unmix.", "cell": "Number 2 of 6. One cell's values scatter about the glass's.", "atoms_in_the_cell": {"Al": 9, "Bi": 4, "O": 67, "Ta": 19}, "structure": {"method": "A learned potential's quench, last relaxed in r²SCAN+rVV10 by our DFT code.", "cubic_cell_side_angstrom": 11.16, "positions_angstrom": {"Al": [[0.79, 4.92, 3.76], [5.94, 6.56, 2.93], [10.19, 9.55, 4.97], [3.68, 8.45, 3.75], [4.27, 2.38, 9.6], [10.95, 7.4, 9.24], [5.68, 0.26, 3.95], [4.75, 2.24, 6.45], [1.25, 1.96, 2.86]], "Bi": [[2.49, 5.26, 0.45], [10.21, 4.09, 1.26], [10.46, 10.97, 1.84], [1.85, 3.56, 7.51]], "O": [[4.3, 7.51, 5.13], [7.78, 10.04, 8.6], [0.91, 1.95, 8.6], [10.24, 0.05, 5.5], [0.06, 4.49, 5.45], [5.13, 3.85, 9.99], [5.82, 9.82, 4.72], [4.4, 0.89, 5.33], [6.33, 1.79, 7.08], [7.73, 4.45, 10.61], [2.7, 5.14, 9.46], [10.19, 2.44, 6.67], [9.3, 6.01, 5.92], [1.65, 10.74, 6.33], [6.67, 7.9, 7.12], [6.91, 2.87, 1.48], [8.8, 4.38, 7.85], [4.69, 5.96, 11.14], [5.48, 10.81, 2.21], [8.31, 3.48, 4.58], [5.48, 1.17, 9.81], [2.56, 4.75, 3.96], [9.7, 6.37, 10.12], [6.69, 5.6, 1.7], [3.27, 10.12, 3.96], [8.52, 9.19, 5.25], [2.18, 7.8, 3.16], [4.08, 5.52, 7.25], [4.43, 3.8, 1.63], [1.36, 8.19, 9.39], [10.63, 10.91, 8.2], [4.95, 5.35, 3.8], [1.92, 6.32, 5.91], [11.01, 8.49, 6.09], [4.9, 7.96, 2.52], [0.45, 3.43, 11.05], [5.42, 10.29, 7.93], [4.59, 7.66, 9.05], [9.92, 8.79, 9.69], [7.13, 8.25, 1.24], [9.32, 2.07, 2.2], [9.87, 7.47, 1.35], [3.75, 2.49, 7.91], [1.05, 1.21, 1.32], [0.68, 9.41, 1.11], [3.7, 9.14, 0.43], [1.65, 7.25, 0.6], [7.06, 7.06, 4.13], [4.29, 3.67, 5.52], [8.28, 1.17, 9.27], [2.88, 2.31, 10.61], [10.73, 9.13, 3.35], [1.65, 2.02, 6.0], [2.89, 2.1, 3.43], [0.02, 6.57, 4.01], [10.5, 0.68, 10.76], [6.04, 9.66, 10.51], [1.84, 10.92, 10.27], [7.5, 0.6, 3.78], [8.83, 10.03, 0.28], [0.58, 5.57, 1.98], [0.95, 0.52, 3.78], [0.28, 3.37, 2.99], [5.66, 2.25, 3.63], [11.16, 6.31, 7.91], [6.36, 5.52, 8.52], [7.49, 7.44, 9.75]], "Ta": [[6.04, 4.29, 0.58], [4.54, 5.74, 9.17], [1.15, 1.6, 10.54], [6.13, 8.75, 8.76], [0.13, 0.84, 6.79], [9.42, 4.07, 6.03], [2.51, 0.36, 4.89], [4.21, 3.49, 3.49], [7.75, 2.29, 3.15], [1.96, 9.13, 10.87], [8.69, 8.1, 0.09], [6.88, 8.45, 5.32], [0.51, 7.62, 2.36], [3.64, 5.77, 5.45], [5.49, 9.32, 1.13], [9.39, 10.77, 9.6], [11.13, 6.68, 6.06], [6.62, 0.6, 8.5], [8.12, 5.53, 9.18]]}}, "density": {"method": "The volume that VASP's r²SCAN+rVV10 gave after the learned potential's quench.", "known_error": "It was 4% from the measured density (root mean square) in 45 oxide glasses and dense films.", "g_per_cm3": 6.68}, "thermal_conductivity": {"method": "Calculated by the harmonic theory of Allen and Feldman, in r²SCAN+rVV10 without spin, by our plane-wave PAW DFT code. That relaxed the cell's atoms again at its volume, to 0.003 eV/Å, and found its force constants by perturbation theory, at 500 eV and Γ. They were interpolated to 4×4×4 wavevectors, with the long-ranged forces of the Born charges. A mode's diffusivity sums its couplings to the others by the heat flux, and we gave that sum's delta function a Gaussian's standard deviation of 1.1 meV, which is four spacings of the lower half of the modes. The modes have Bose–Einstein statistics, and the structure is frozen at every temperature. Anharmonicity, the long free paths of sound waves, any electrons' heat and a film's interfaces are left out.", "known_error": "It usually reads low, and it failed its check on films. For about 55 bulk oxide glasses at room temperature, it gave a median 0.8 of the measured value, and 0.65 to 1.1 for eight in ten. About a quarter of those were measured as diffusivities, which we multiplied by our own heat capacities. For 19 oxide and nitride films the median was 0.8 too, but that range was 0.5 to 1.6, and it predicted the changes between one laboratory's films no better than assuming none. In–Zn and In–Ga–Zn oxides read 0.45 to 0.75, and no oxide of Hf or Zr could be checked. Other temperatures are nearly unchecked, and the cold values can be much lower still, as Si₃N₄'s was at 100 K.", "at_300_k_w_per_m_k": 0.639, "along_x_y_and_z_at_300_k_w_per_m_k": [0.647, 0.611, 0.659], "by_temperature_w_per_m_k": {"100 K": 0.319, "150 K": 0.437, "200 K": 0.524, "250 K": 0.59, "300 K": 0.639, "400 K": 0.705, "500 K": 0.744, "600 K": 0.768}}, "dielectric_response": {"method": "Perturbation theory in r²SCAN+rVV10 by our DFT code, on a shifted 2×2×2 mesh, with the ions' part from the harmonic modes at Γ. One soft mode can dominate that part in a cell.", "known_error": "These weren't themselves checked against measurements. In 356 oxide cells both constants were a median 2% above those of a method in VASP, whose static constant erred by about 25% against measured oxides. That one was 1.6 to 1.8 times too high for five of nine films with much La or Zr, and only 0.4 to 0.6 of the four highest measured constants, those of Nb₂O₅, SrTa₂O₆, LaLuO₃ and a bismuth borate.", "electronic_dielectric_constant": 3.91, "static_dielectric_constant": 15.4, "mean_born_charges_e": {"Al": 3.22, "Bi": 4.14, "O": -2.32, "Ta": 5.77}}, "run_times": ["r²SCAN+rVV10 relaxation, perturbation theory with a field and Allen–Feldman sums in our DFT code (99 atoms): 537 s on 16 vCPUs (AMD EPYC)."]}